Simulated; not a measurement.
{"formula": "La6YAl2", "space_group": "C2/m", "property": "plasma frequency and Fermi velocity", "method": {"name": "r²SCAN", "program": "The DFT code and BoltzTraP2 26.3.1", "known_error": "In our tests on 28 metals, its plasma frequencies missed the measured ones by 13% in the median and were mostly too high, most of all in the magnets Fe and FeSn, at 1.7 and 2.6 times the measured."}, "notes": ["BoltzTraP2 interpolated the bands from 2228 irreducible k-points. The sums over the Fermi surface are at 300 K, without spin–orbit coupling. The plasma frequency is Drude's, unscreened. All electrons are taken to have one mean free path λ, which isn't calculated. Correlations that make electrons heavier are left out.", "These are the figures of the magnetic order that is given, and can change much with that order."], "caution": "The crystal's structure or ground state is in some doubt; see the notes after the results.", "structure": {"cell": {"a": 13.381, "b": 3.853, "c": 12.123, "beta": 108.16}, "sites": [["La", "4i", 0.0338, 0, 0.3287], ["La", "4i", 0.3049, 0, 0.3957], ["La", "4i", 0.3199, 0, 0.1243], ["Y", "2a", 0, 0, 0], ["Al", "4i", 0.3548, 0, 0.8182]], "relaxed_in": "r²SCAN", "starting_structure": "a calculated one from the Alexandria database"}, "values": {"plasma_frequency_eV": 2.0, "rms_fermi_velocity_1e5_m_per_s": 2.52, "resistivity_times_mean_free_path_1e-16_ohm_m2": 34.0, "lowest_plasma_frequency_eV": 1.2, "highest_plasma_frequency_eV": 2.78, "resistivity_times_mean_free_path_along_best_axis_1e-16_ohm_m2": 19.1, "resistivity_times_mean_free_path_along_worst_axis_1e-16_ohm_m2": 76.7}, "ground_state": {"method": "r²SCAN", "program": "dft", "energy_above_hull_meV_per_atom": 46, "magnetic_order": "antiferromagnetic", "kind_of_order_is_decided_in_this_method": false}, "notes_on_the_results": {"notes": ["The plasma frequency is 2.78 eV along b, 1.68 along a and 1.20 normal to the ab plane, with a root mean square of 2.00. On their own k-mesh, these sums have 0.79 states per eV and atom at the Fermi level.", "The resistivity times λ is 19.1 × 10⁻¹⁶ Ω m² along b, 43.6 along a and 76.7 normal to the ab plane, with a harmonic mean of 34.0.", "The remaining notes are on the crystal's structure and ground state.", "The magnetic order is undecided, since the lowest states are too close to rank with confidence. DFT often gives a metal weak moments that the real one lacks, so this one's may not be real."]}, "run_times": {"this_property": ["r²SCAN single point with band energies, 13 runs (18 atoms, 192 k-points, spin-polarised): from 1.8 min (bands at 43 k-points) to 4.9 min (bands at 320 k-points) on 16 vCPUs (AMD EPYC), summing to 51 min.", "BoltzTraP2, band interpolation and Boltzmann transport, 5 runs (18 atoms, 28 bands): from 4 s (43 irreducible k-points) to 31 s (2,228 irreducible k-points) on 4 vCPUs (AMD EPYC), summing to 54 s.", "Together these used 14 vCPU-hours."]}}